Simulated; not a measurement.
{"formula": "Sc4Se2S", "space_group": "Cmmm", "property": "orbital make-up of the electronic states", "method": {"name": "r²SCAN, with Löwdin's projections of the states", "program": "our DFT code", "known_error": "In our tests on 61 crystals, our DFT code and VASP agreed within 0.05 eV on a centre and 1 point on a share nine times in ten, but another choice of orbitals often changes a share by 10 to 60% of itself, and typically moves a centre by 0.1 eV, or by 0.3 for an early metal's d and 0.7 for a metal's p."}, "notes": ["Our DFT code projects the states on free atoms' orbitals, made orthogonal by Löwdin's method, and our own script averages over energy, so counts and shares are approximate.", "A shell's centre is the mean energy of the middle 80% of its filled states, over all its element's atoms, and its marks are the means around their 10% and 90% points. Its count includes its share of the bonds, so a formally empty shell has one too.", "Energies are from the Fermi level, and states are counted down to −17 eV. A shell may have gaps between its marks, so its centre is a mean and needn't be a level. Weight in a distant band can pull a mark far out, and the centre too.", "Densities of states are of both spins, and are converged to about 5%, except beside narrow peaks and in dips. Those at the Fermi level are averaged over about 0.1 eV, so beside a steep edge they take in its tail.", "The rest of the states lies in shells that aren't named, such as most elements' outer s, or in no orbital, as between the atoms. Most metals' empty p shells aren't projected on, so their neighbours' counts and shares take in part of that weight.", "The d shell of Sc is wide enough to take in part of the neighbours' states, so its weight in the filled states and at the Fermi level can be too high.", "These states are calculated without spin–orbit coupling, which would split Se 4p."], "structure": {"cell": {"a": 7.479, "b": 10.537, "c": 3.76}, "sites": [["Sc", "4g", 0.2598, 0, 0], ["Sc", "4j", 0, 0.2568, 0.5], ["Se", "4e", 0.25, 0.25, 0], ["S", "2c", 0.5, 0, 0.5]], "relaxed_in": "r²SCAN", "starting_structure": "a calculated one from the Alexandria database"}, "values": {"filled_shells": {"Sc 3d": {"electrons_per_atom": 2.0, "centre_eV": -2.65, "lower_mark_eV": null, "upper_mark_eV": -0.3}, "Se 4p": {"electrons_per_atom": 4.7, "centre_eV": -5.37, "lower_mark_eV": -6.7, "upper_mark_eV": -4.3}, "S 3p": {"electrons_per_atom": 4.7, "centre_eV": -5.66, "lower_mark_eV": -6.8, "upper_mark_eV": -4.7}}, "states_at_the_fermi_level_per_eV_per_atom": 0.47, "mean_states_per_eV_per_atom_in_ranges_from_the_fermi_level": {"−1.5 to 0 eV": 0.54, "−0.3 to 0 eV": 0.5, "0 to 0.3 eV": 0.57, "0 to 1.5 eV": 0.93}, "shares_at_the_fermi_level_percent": {"Sc 3d": 89, "Se 4p": 3, "S 3p": 1, "the rest": 8}, "states_at_the_fermi_level_per_eV_per_atom_of_its_element": {"Sc 3d": 0.73, "Se 4p": 0.042, "S 3p": 0.024}}, "ground_state": {"method": "r²SCAN", "program": "our DFT code", "energy_above_hull_meV_per_atom": 96, "magnetic_order": "none"}, "notes_on_the_results": {"notes": ["Part of Sc 3d lies far down, among the s bands, which pull its lower mark down to −8.4 eV, so that isn't given as a value.", "Within 1.5 eV of the Fermi level the density of states, per eV and atom and averaged over about 0.1 eV, is highest (1.64) at the upper end of that range. Within 1.5 eV of the Fermi level it is lowest (0.27) at the lower end of that range."]}, "run_times": {"this_property": ["Our DFT code, r²SCAN single point with density of states (7 atoms, 360 k-points, 2,178-point k-mesh for the density of states): 15 s on 16 vCPUs (AMD EPYC)."]}}